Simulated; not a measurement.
{"formula": "CsLiCeO3", "space_group": "Cmcm", "property": "Bader charges", "method": {"name": "r²SCAN, with Bader's analysis of the density", "program": "our DFT code", "known_error": "In our tests on over 100 crystals, our DFT code's and VASP's mean charges of an element differed by 0.01 e in the median, and by about 0.3 e at most, in perchlorates, where our DFT code's match a calculation with all the electrons."}, "notes": ["Sites are numbered by element in the order of the structure's list, and are given only where an element's atoms differ by 0.05 e or more.", "A Bader charge is not an oxidation state: in a salt it's usually smaller, and in an alloy it also counts how the atoms share the space.", "Our own script averages the atoms' charges, and gives any maximum of the density on a bond between two like atoms of a non-metal or metalloid to those atoms.", "The remaining notes are on the crystal's structure and ground state.", "The gap in r²SCAN is typically 20 to 30% too narrow, by our tests."], "values": {"mean_charges_e": {"Cs": 0.83, "Li": 0.88, "Ce": 2.28, "O": -1.33}, "charges_of_unlike_sites_e": {"O1": -1.36, "O2": -1.31}, "mean_basin_volumes_Å3": {"Cs": 34.2, "Li": 2.9, "Ce": 16.5, "O": 17.2}}, "structure": {"cell": {"a": 3.591, "b": 13.016, "c": 9.01}, "sites": [["Cs", "4c", 0, 0.2653, 0.25], ["Li", "4c", 0, 0.5425, 0.25], ["Ce", "4a", 0, 0, 0], ["O", "4c", 0, 0.9705, 0.25], ["O", "8f", 0, 0.4001, 0.5534]], "relaxed_in": "r²SCAN", "starting_structure": "a calculated one from the Alexandria database"}, "ground_state": {"method": "r²SCAN", "program": "our DFT code", "energy_above_hull_meV_per_atom": 0, "magnetic_order": "none"}, "run_times": {"this_property": ["Our DFT code, r²SCAN single point with Bader charges (12 atoms, 180 k-points): 51 s on 4 vCPUs (Intel Xeon)."]}}